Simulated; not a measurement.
{"formula": "In3Te4", "space_group": "R-3m", "property": "plasma frequency and Fermi velocity", "method": {"name": "r²SCAN+rVV10", "program": "The DFT code and BoltzTraP2 26.3.1", "known_error": "In our tests on 28 metals, its plasma frequencies missed the measured ones by 13% in the median and were mostly too high, most of all in the magnets Fe and FeSn, at 1.7 and 2.6 times the measured."}, "notes": ["BoltzTraP2 interpolated the bands from 299 irreducible k-points. The sums over the Fermi surface are at 300 K, without spin–orbit coupling. The plasma frequency is Drude's, unscreened. All electrons are taken to have one mean free path λ, which isn't calculated. Correlations that make electrons heavier are left out."], "structure": {"cell": {"a": 4.279, "c": 41.022}, "sites": [["In", "3a", 0, 0, 0], ["In", "6c", 0, 0, 0.4257], ["Te", "6c", 0, 0, 0.1279], ["Te", "6c", 0, 0, 0.2907]], "relaxed_in": "r²SCAN+rVV10", "starting_structure": "a calculated one from the Materials Project"}, "values": {"plasma_frequency_eV": 3.21, "rms_fermi_velocity_1e5_m_per_s": 8.26, "resistivity_times_mean_free_path_1e-16_ohm_m2": 40.4, "lowest_plasma_frequency_eV": 1.62, "highest_plasma_frequency_eV": 3.76, "resistivity_times_mean_free_path_along_best_axis_1e-16_ohm_m2": 30.1, "resistivity_times_mean_free_path_along_worst_axis_1e-16_ohm_m2": 130}, "ground_state": {"method": "r²SCAN+rVV10", "program": "dft", "energy_above_hull_meV_per_atom": 23, "magnetic_order": "none"}, "notes_on_the_results": {"notes": ["The plasma frequency is 3.76 eV in the ab plane and 1.62 along c, with a root mean square of 3.21.", "The resistivity times λ is 30.1 × 10⁻¹⁶ Ω m² in the ab plane and 130 along c, with a harmonic mean of 40.4."]}, "run_times": {"this_property": ["r²SCAN+rVV10 single point with band energies (7 atoms, 256 k-points, bands at 49 k-points): 15 s on 4 vCPUs (AMD EPYC).", "r²SCAN+rVV10 single point with band energies, 4 runs (7 atoms, 256 k-points): from 11 s (bands at 299 k-points) to 15 s (bands at 111 k-points) on 16 vCPUs, summing to 50 s.", "BoltzTraP2, band interpolation and Boltzmann transport, 3 runs (7 atoms, 2 bands): from 3 s (49 irreducible k-points) to 4 s (299 irreducible k-points) on 4 vCPUs (AMD EPYC), summing to 10 s.", "Together these used 15 vCPU-minutes."]}}